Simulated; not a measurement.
{"formula": "V4(P4O13)(PO4)(P2O7)", "space_group": "P-1", "property": "magnetic ground state among collinear orders", "method": {"name": "r²SCAN+U (U = 1 eV on V)", "program": "dft", "known_error": "On oxides and halides with a U in our tests, it told rightly whether a magnet has a net moment or is an antiferromagnet in 158 of 184, missed measured ordered moments by 0.3 μB on average, and gave an order to 10 of 11 that really have none. Its competing phases and elements may have used any of our builds. Put on one zero, their energies agreed within 0.13 meV per atom in nine of ten, but about one magnetic run in fifty ended in another state."}, "notes": ["The moments are spins alone, and a site's is that within a sphere whose radius is about 0.4 of its atom's shortest bond.", "A label such as V1 counts that element's sites, in the structure's order.", "In our tests on oxides, the gap in r²SCAN with a U missed measured ones by 0.5 eV on average, and was about as often too wide as too narrow."], "caution": "Some of these results are doubtful; see the notes after them.", "values": {"magnetic_order": "ferromagnetic", "kind_of_order_is_decided_in_this_method": false, "net_moment_μB_per_formula_unit": 7.0, "magnetisation_T": 0.19, "site_moments_μB": {"V1": 0.9, "V2": 1.49, "V3": 1.48, "V4": 1.51, "O5": -0.04}, "list_of_orders": [{"order": "parallel spins", "energy_meV_per_magnetic_atom": 0}, {"order": "spins opposed in none of the V4–V4 pairs at 3.21 Å, none of the V1–V2 pairs at 3.26 Å and all of the V3–V3 pairs at 3.26 Å", "energy_meV_per_magnetic_atom": 0.4}, {"order": "spins opposed in none of the V4–V4 pairs at 3.21 Å, all of the V1–V2 pairs at 3.26 Å and none of the V3–V3 pairs at 3.26 Å", "energy_meV_per_magnetic_atom": 0.6}, {"order": "spins opposed in all of the V4–V4 pairs at 3.21 Å, none of the V1–V2 pairs at 3.26 Å and none of the V3–V3 pairs at 3.26 Å", "energy_meV_per_magnetic_atom": 0.6}]}, "structure": {"cell": {"a": 10.077, "b": 10.265, "c": 10.692, "alpha": 109.04, "beta": 111.67, "gamma": 104.75}, "sites": [["V", "2i", 0, 0.3942, 0.2416], ["V", "2i", 0.0135, 0.1608, 0.3872], ["V", "2i", 0.4869, 0.3303, 0.9123], ["V", "2i", 0.4972, 0.1101, 0.4227], ["P", "2i", 0.2295, 0.6746, 0.6126], ["P", "2i", 0.2389, 0.4678, 0.7432], ["P", "2i", 0.2485, 0.1113, 0.9762], ["P", "2i", 0.2528, 0.0432, 0.5534], ["P", "2i", 0.2732, 0.2808, 0.2709], ["P", "2i", 0.3045, 0.5602, 0.2405], ["P", "2i", 0.3101, 0.8803, 0.0627], ["O", "2i", 0.1056, 0.0026, 0.827], ["O", "2i", 0.1145, 0.7107, 0.6686], ["O", "2i", 0.1254, 0.4857, 0.1735], ["O", "2i", 0.1309, 0.5086, 0.8029], ["O", "2i", 0.1324, 0.778, 0.9451], ["O", "2i", 0.138, 0.2853, 0.3033], ["O", "2i", 0.1344, 0.5552, 0.4454], ["O", "2i", 0.138, 0.9167, 0.5554], ["O", "2i", 0.1521, 0.3227, 0.5996], ["O", "2i", 0.1614, 0.0759, 0.4263], ["O", "2i", 0.1873, 0.1624, 0.0953], ["O", "2i", 0.3126, 0.6004, 0.7084], ["O", "2i", 0.3362, 0.9387, 0.2228], ["O", "2i", 0.3479, 0.1842, 0.7081], ["O", "2i", 0.3504, 0.0268, 0.0331], ["O", "2i", 0.3474, 0.5682, 0.1229], ["O", "2i", 0.3517, 0.2543, 0.9906], ["O", "2i", 0.361, 0.8138, 0.6523], ["O", "2i", 0.365, 0.4421, 0.2914], ["O", "2i", 0.3753, 0.998, 0.5129], ["O", "2i", 0.3819, 0.4794, 0.8725], ["O", "2i", 0.3813, 0.7086, 0.3814], ["O", "2i", 0.3863, 0.2398, 0.3651], ["O", "2i", 0.4109, 0.8046, 0.032]], "relaxed_in": "r²SCAN+U (U = 1 eV on V)", "starting_structure": "a calculated one from the Materials Project"}, "ground_state": {"method": "r²SCAN+U", "program": "dft", "energy_above_hull_meV_per_atom": 8}, "notes_on_the_results": {"notes": ["By their coarse meshes of k-points, the list's energies can be several meV off.", "The lowest orders that were compared lie within 1 meV per magnetic atom of each other, so in this method the crystal would order only below about 10 K, if at all, unless other pairs of spins couple more strongly.", "The magnetic order is undecided, since the lowest states are too close to rank with confidence. The values are for one of them.", "This is the lowest state found from 51 collinear starts. The list's distances and energies, per V, are from rougher runs with fewer k-points, on the structure relaxed from parallel spins. In the rougher runs, an opposed order at +1.3 meV per V has a gap in r²SCAN+U that is 0.16 eV wider than parallel spins'. The list leaves out further states, from +0.7 up.", "The electrons with a U may settle in several states, and this is the lowest that a search found in this cell."]}}